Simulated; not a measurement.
{"subject": "a clean grain boundary", "material": "Ta (bcc)", "boundary": "Σ9 (221)[1-10] symmetric tilt boundary", "method": "Plane-wave PAW DFT in our DFT code, at 0 K, without vibrations or spin–orbit coupling. The cell is a periodic bicrystal of 94 atoms, with two equivalent boundaries about 13 Å apart. r²SCAN relaxed its atoms (to 0.01 eV/Å, from a shaken start in place of the program's test for saddles) and its third vector, with the other two held at r²SCAN's bulk lattice. The boundary's energy is the bicrystal's excess over the perfect crystal, on the same k-points in the plane. The work of separation is the energy to part one boundary into two faces in the same repeat, so it has no plastic work and no larger reconstruction. The faces are as the cut leaves them, and may keep part of the boundary. r²SCAN relaxed the faces on a coarser mesh, and their energy is on the bicrystal's. The values in PBEsol and RPBE are single points on r²SCAN's structures, scaled evenly to each method's own bulk volume. The bicrystal's mesh has 52 k-points, a Gaussian smearing of 0.15 eV is extrapolated to none, and the smooth cutoff's middle is 450 eV in r²SCAN, 450 eV in PBEsol and 450 eV in RPBE. The search for lower electronic states was on for these energies.", "search": "Potentials only proposed the structures. 1,879 trials, many with annealing, varied the grains' slide and the boundary's number of atoms, in repeats of up to 2 coincidence cells. Most ran on the learned potential NEP89, and the learned potential PET-MAD ranked the best. The first two searches, which were independent, ended on the same energy. r²SCAN relaxed 3 candidates, and this is the lowest that ended soundly, or the simplest within 0.003 J/m² plus 0.7% of it. The cut is the weakest that the potential found among 77 flat and wavy ones, with the two weakest compared in r²SCAN.", "lab_check": "This sort missed its lab check, of clean boundaries in metals. The median of three of our higher-energy boundaries stood for a polycrystal. The energies were measured hot, and ours are at 0 K. Works of separation are unchecked.", "our_tests": "These are of samples from all our crystals. Of 62 boundaries searched again, about three times as long and from other seeds, 4 fell by 3 to 5% in energy and no other by over 1%. In 30, grains 1.7 times as thick changed the energy by 1.3% on average (at most 6.5%), and the excess volume by 0.03 Å (10% of its mean). Relaxing 13 again, with no symmetry and the program's own tolerances and test for saddles, left 12 within 0.5%, while one grain of the other transformed. On six, VASP's r²SCAN was within 3% of our DFT code's in the work of separation, and in the energy within 4%, or 0.003 J/m² for a twin of 0.02.", "doubts": ["Some of these results are doubtful; see the notes after them."], "geometry": {"relation": "The upper grain is the lower one turned by 180° about the boundary's normal.", "disorientation_deg": 38.9, "lower_grain's_directions": {"x": "[1-10]", "y": "[11-4]"}, "r²SCAN_lattice_constants_A": [3.305, 3.305, 3.305], "in_series": ["symmetric tilt about [1-10], at 141.1° (the tilt angle, which is 0° on (001))", "the misorientation of the (114) twin, on other planes through [1-10], at 90.0° (the plane's inclination to (114))"]}, "boundary_energy_J_m2": {"r²SCAN": 1.327, "PBEsol": 1.382, "RPBE": 1.226}, "work_of_separation_J_m2": {"r²SCAN": 4.42, "PBEsol": 4.48, "RPBE": 3.78}, "agreement": "The methods agree on the sign of the boundary's energy, and span 12% of r²SCAN's value. The methods agree on the sign of the work of separation, and span 16% of r²SCAN's value.", "r²SCAN_plain_faces": {"about": "r²SCAN relaxed the perfect crystal's slab, 14 Å thick or more and in its smallest repeat, at the flat cut on this plane that the potential found weakest. Where the grains' planes differ, it's the mean of their two slabs. The work to those faces is the work of that cleaving less the boundary's energy.", "work_of_cleaving_the_perfect_crystal_J_m2": 5.74, "work_of_separation_to_those_faces_J_m2": 4.41}, "r²SCAN_form": {"about": "A bond joins atoms within 3.99 Å. An atom is disturbed if its nearest shells, of twelve or more atoms, lie, as a root mean square, over a tenth of the shortest bond from their places in either grain. A hole's radius is the distance from its middle to the nearest nucleus. Counts are for one boundary.", "excess_volume_A3_per_A2": 0.14, "repeat_in_coincidence_cells": 2, "repeat's_area_A2": 65.5, "the_boundary's_plane_is": "no mirror or glide plane", "disturbed_atoms_per_nm2": 36.6, "net_bonds_missing_per_nm2": 6.1, "bonds_cut_in_separation_per_nm2": 58.0, "shortest_distances_A": {"bicrystal": {"Ta–Ta": 2.57}, "bulk": {"Ta–Ta": 2.86}}, "roomiest_hole's_radius_A": {"bicrystal": 2.12, "bulk": 1.85}}, "r²SCAN_sites": {"about": "The 12 most disturbed of the boundary's unlike sites, and then the bulk's.", "columns": ["element", "height_over_the_boundary_A", "in_each_repeat", "bonds", "shortest_bond_A", "mean_bond_A", "voronoi_volume_A3"], "rows": [["Ta", -0.42, 1, 12, 2.7, 2.95, 17.8], ["Ta", -0.43, 1, 12, 2.69, 2.95, 17.8], ["Ta", -0.26, 1, 16, 2.57, 3.26, 20.5], ["Ta", -1.37, 1, 15, 2.77, 3.12, 18.9], ["Ta", 0.68, 1, 15, 2.72, 3.14, 19.0], ["Ta", 0.7, 1, 15, 2.73, 3.14, 19.1], ["Ta", 1.91, 1, 16, 2.87, 3.21, 20.0], ["Ta", 0.5, 1, 13, 2.73, 3.03, 18.3], ["Ta", 0.53, 1, 13, 2.75, 3.04, 18.2], ["Ta", -1.19, 1, 13, 2.73, 2.99, 18.0], ["Ta", -1.3, 1, 12, 2.74, 3.0, 18.1], ["Ta", 1.8, 1, 12, 2.57, 2.97, 16.9], ["Ta", "bulk", null, 14, 2.86, 3.05, 18.0]]}, "r²SCAN_other_forms": [{"repeat_in_coincidence_cells": 1, "boundary_energy_J_m2": 1.557, "excess_volume_A3_per_A2": 0.13}, {"repeat_in_coincidence_cells": 1, "boundary_energy_J_m2": 1.579, "excess_volume_A3_per_A2": 0.15}], "r²SCAN_structure": {"about": "The relaxed bicrystal, in Cartesian Å. One boundary lies at z = 13.08, and the other at about 0.", "cell": [[9.347, 0.0, 0.0], [-2.337, 7.011, 0.0], [0.0, 0.0, 26.168]], "atoms": ["Ta 1.02 5.84 0.50", "Ta 5.95 5.75 0.53", "Ta -1.11 3.82 0.68", "Ta 3.48 3.89 0.70", "Ta 5.86 2.67 1.56", "Ta 1.18 2.86 1.80", "Ta 3.52 6.66 1.91", "Ta 8.29 1.16 2.15", "Ta 3.43 1.18 2.15", "Ta -1.17 6.50 2.44", "Ta 5.84 5.03 3.17", "Ta 1.20 5.12 3.22", "Ta 3.53 3.49 3.68", "Ta 8.17 3.48 3.73", "Ta 5.85 1.85 4.25", "Ta 1.17 1.89 4.37", "Ta 8.20 0.36 4.82", "Ta 3.49 0.37 4.84", "Ta 3.51 5.84 5.26", "Ta -1.17 5.82 5.32", "Ta 5.84 4.25 5.85", "Ta 1.17 4.28 5.93", "Ta 3.51 2.71 6.46", "Ta 8.18 2.70 6.46", "Ta 5.84 1.12 7.03", "Ta 1.17 1.14 7.11", "Ta 5.83 6.61 7.51", "Ta 1.17 6.61 7.53", "Ta 3.49 5.08 8.03", "Ta -1.15 5.08 8.06", "Ta 5.83 3.44 8.60", "Ta 1.18 3.48 8.67", "Ta 8.17 1.94 9.14", "Ta 3.51 1.90 9.19", "Ta 5.87 0.38 10.04", "Ta 1.14 0.43 10.11", "Ta 5.85 5.78 10.12", "Ta 1.17 5.81 10.20", "Ta 3.60 4.24 10.69", "Ta -1.26 4.24 10.71", "Ta 5.81 2.93 11.51", "Ta 1.18 3.28 11.72", "Ta 8.23 1.23 11.78", "Ta 3.48 1.16 11.89", "Ta -0.30 5.83 12.65", "Ta 2.61 5.80 12.66", "Ta 5.84 5.70 12.83", "Ta 5.99 1.17 13.59", "Ta 1.06 1.26 13.61", "Ta 8.12 3.19 13.77", "Ta 3.53 3.12 13.79", "Ta 1.15 4.34 14.64", "Ta 5.83 4.16 14.88", "Ta 3.50 0.35 14.99", "Ta -1.28 5.85 15.23", "Ta 3.58 5.84 15.24", "Ta 8.18 0.51 15.52", "Ta 1.18 1.98 16.26", "Ta 5.81 1.89 16.31", "Ta 3.48 3.52 16.76", "Ta -1.16 3.53 16.81", "Ta 1.16 5.16 17.33", "Ta 5.84 5.12 17.45", "Ta -1.19 6.65 17.91", "Ta 3.52 6.64 17.93", "Ta 3.50 1.18 18.35", "Ta 8.18 1.19 18.40", "Ta 1.17 2.76 18.93", "Ta 5.84 2.73 19.01", "Ta 3.50 4.30 19.54", "Ta -1.17 4.31 19.54", "Ta 1.17 5.89 20.12", "Ta 5.84 5.87 20.19", "Ta 1.18 0.40 20.59", "Ta 5.84 0.40 20.62", "Ta 3.52 1.94 21.12", "Ta 8.16 1.93 21.14", "Ta 1.18 3.57 21.68", "Ta 5.84 3.53 21.75", "Ta -1.16 5.07 22.22", "Ta 3.50 5.11 22.27", "Ta 1.14 6.63 23.12", "Ta 5.87 6.58 23.20", "Ta 1.16 1.23 23.21", "Ta 5.84 1.21 23.29", "Ta 3.41 2.77 23.78", "Ta 8.27 2.77 23.79", "Ta 1.20 4.08 24.59", "Ta 5.83 3.73 24.80", "Ta -1.22 5.78 24.87", "Ta 3.53 5.85 24.98", "Ta 7.31 1.18 25.74", "Ta 4.40 1.21 25.74", "Ta 1.17 1.31 25.91"]}, "notes_on_the_results": {"doubts": ["With all its atoms free, the cleaved cell's thin grains or its second boundary changed, and r²SCAN's work of separation was 4.41 J/m². So the half of it around that boundary was held, which can leave the work a few per cent high.", "On the final mesh the cleaved cell has a force of 0.3 eV/Å left, counting its held atoms.", "The grains are distorted even in their middles (an atom's neighbours lie up to 0.13 Å from their places), so the two boundaries interact. ", "Its other forms may differ from it only in their grains' thickness.", "In r²SCAN the cleaved cell is spin-polarised."]}, "run_times": ["search for the boundary's low forms, on the learned potential NEP89 (in LAMMPS) and the learned potential PET-MAD, 2 runs: 298 to 321 s each on 16 vCPUs (AMD EPYC).", "r²SCAN relaxation of the bulk, in our DFT code (1 atoms): 16 s on 16 vCPUs (AMD EPYC).", "r²SCAN relaxation of one form of the boundary, with single points of it and of the perfect crystal, in our DFT code, 3 runs (44 to 94 atoms): 287 to 1,415 s each on 16 vCPUs (AMD EPYC 9755, Intel Xeon).", "r²SCAN single points of the bicrystal and the perfect crystal, in our DFT code, in which at least one calculation stopped for want of memory: 4,474 s on 16 vCPUs (Intel Xeon).", "r²SCAN single points of the bicrystal and the perfect crystal, in our DFT code (94 atoms): 2,769 s on 32 vCPUs (AMD EPYC 9755).", "search for the weakest cut, on the learned potential PET-MAD, 2 runs (94 atoms): 144 to 177 s each on 16 vCPUs (AMD EPYC).", "r²SCAN relaxation and single point of the cleaved cell, in our DFT code, 4 runs (94 atoms): 2,665 to 3,882 s each on 32 vCPUs (AMD EPYC, Intel Xeon).", "PBEsol relaxation of the bulk, in our DFT code (1 atoms): 15 s on 16 vCPUs (AMD EPYC).", "PBEsol single points of the bicrystal and the perfect crystal, in our DFT code, in which at least one calculation stopped for want of memory: 1,009 s on 16 vCPUs (AMD EPYC).", "PBEsol single points of the bicrystal and the perfect crystal, in our DFT code (94 atoms): 894 s on 32 vCPUs (AMD EPYC).", "PBEsol single point of the cleaved cell, in our DFT code (94 atoms): 1,200 s on 32 vCPUs (Intel Xeon).", "RPBE relaxation of the bulk, in our DFT code (1 atoms): 19 s on 16 vCPUs (AMD EPYC).", "RPBE single points of the bicrystal and the perfect crystal, in our DFT code, in which at least one calculation stopped for want of memory: 832 s on 16 vCPUs (AMD EPYC).", "RPBE single points of the bicrystal and the perfect crystal, in our DFT code (94 atoms): 778 s on 32 vCPUs (Intel Xeon).", "RPBE single point of the cleaved cell, in our DFT code (94 atoms): 635 s on 32 vCPUs (AMD EPYC).", "r²SCAN single points of the bicrystal and the perfect crystal, in our DFT code, 2 runs (44 to 46 atoms): 644 to 851 s each on 16 vCPUs (Intel Xeon).", "search for the perfect crystal's weakest flat cut, on the learned potential PET-MAD (26 atoms): 17 s on 8 vCPUs (AMD EPYC).", "r²SCAN relaxation and single point of the cleaved cell, in our DFT code (26 atoms): 811 s on 16 vCPUs (Intel Xeon)."]}